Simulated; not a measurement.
{"formula": "RbCoH3", "space_group": "P6_3/mmc", "property": "Bader charges", "method": {"name": "r²SCAN, with Bader's analysis of the density", "program": "our DFT code", "known_error": "In our tests on over 100 crystals, our DFT code's and VASP's mean charges of an element differed by 0.01 e in the median, and by about 0.3 e at most, in perchlorates, where our DFT code's match a calculation with all the electrons."}, "notes": ["A Bader charge is not an oxidation state: in a salt it's usually smaller, and in an alloy it also counts how the atoms share the space.", "Our own script averages the atoms' charges, and gives any maximum of the density on a bond between two like atoms of a non-metal or metalloid to those atoms.", "Electrons between the atoms, as in an electride, count as an atom's unless the density has a maximum there.", "The remaining notes are on the crystal's structure and ground state.", "r²SCAN can give a metal moments that are too large, or that the real one lacks, and can choose the wrong order."], "caution": "The crystal's structure or ground state is in some doubt; see the notes after the results.", "structure": {"cell": {"a": 5.86, "c": 4.589}, "sites": [["Rb", "2c", "1/3", "2/3", 0.25], ["Co", "2a", 0, 0, 0], ["H", "6h", 0.8789, 0.7578, 0.25]], "relaxed_in": "r²SCAN", "starting_structure": "a calculated one, made by putting other elements into a structure from the Materials Project or the Crystallography Open Database and relaxing it with the learned potential PET-OMat"}, "values": {"mean_charges_e": {"Rb": 0.8, "Co": 0.47, "H": -0.42}, "mean_basin_volumes_Å3": {"Rb": 28.2, "Co": 12.8, "H": 9.1}}, "ground_state": {"method": "r²SCAN", "program": "our DFT code", "energy_above_hull_meV_per_atom": 0, "magnetic_order": "antiferromagnetic", "kind_of_order_is_decided_in_this_method": false}, "notes_on_the_results": {"notes": ["The remaining notes are on the crystal's structure and ground state.", "The ground state's bands, in r²SCAN, touch or overlap only slightly, and that functional can close a real gap."]}, "run_times": {"this_property": ["Our DFT code, r²SCAN single point with Bader charges (20 atoms, 550 k-points, spin-polarised): 74 s on 16 vCPUs (Intel Xeon)."]}}